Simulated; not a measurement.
{"formula": "Mn3Ti3S8", "space_group": "R-3m", "property": "relaxed structure and formation energy", "method": {"name": "r²SCAN", "program": "dft", "known_error": "On magnetic metals in our tests, it missed measured formation enthalpies by 0.08 eV per atom and volumes by 2% on average. Its competing phases and elements may have used any of our builds. Put on one zero, their energies agreed within 0.13 meV per atom in nine of ten, but about one magnetic run in fifty ended in another state."}, "notes": ["A learned potential took the relaxation's first steps, and DFT finished it. No distortion of lower symmetry was looked for, except any that an order of spins or orbitals brings, so the crystal may be unstable against one.", "The hull is built from a list of measured and predicted phases of these elements, in the same method. Most of those were relaxed by a learned potential and then loosely by DFT, which in a few left the potential's cell as it was.", "In our tests the cohesive energies of 22 transition metals missed by 0.4 eV per atom on average, and a compound carries its elements' errors in proportion.", "The states at the Fermi level are averaged over about 0.1 eV.", "A label such as Mn1 counts that element's sites, in the structure's order.", "The formation energy is relative to antiferromagnetic δ-Mn (lower in r²SCAN than its usual form), ω-Ti (lower in r²SCAN than its usual form) and orthorhombic S₈.", "Our list of phases has no other structure of this formula, so none was compared.", "Without a U, r²SCAN can turn an insulating sulfide or selenide with moments into a metal, as r²SCAN did GaV₄S₈ in our tests, though most such metals had no gap in HSE06 either.", "r²SCAN can give a metal moments that are too large, or that the real one lacks, and can choose the wrong order."], "caution": "Some of these results are doubtful; see the notes after them.", "values": {"formation_energy_eV_per_atom": -1.359, "energy_above_hull_meV_per_atom": 39, "cohesive_energy_eV_per_atom": 4.74, "band_gap_eV": 0.0, "states_at_fermi_level_per_eV_per_atom": 0.29, "unenhanced_sommerfeld_coefficient_mJ_per_K2_per_mol_of_atoms": 0.68, "density_g_per_cm3": 3.47, "volume_Å3_per_atom": 19.29, "magnetic_order": "ferrimagnetic", "kind_of_order_is_decided_in_this_method": false, "net_moment_μB_per_formula_unit": 3.0, "dimensions_of_bonding": 3, "is_polar": false, "nearest_neighbours_Å": {"Mn–S": 2.35, "Ti–S": 2.46}, "neighbours": {"Mn1": "6 S at 2.53 Å [MnS₆ octahedron, angles 84 to 96°]", "Mn2": "4 S (3 at 2.35 and 1 at 2.40 Å) [MnS₄ tetrahedron]", "Ti": "6 S (4 at 2.46 and 2 at 2.49 Å) [TiS₆ octahedron, angles 87 to 93°]", "S1": "1 Mn at 2.40 Å and 3 Ti at 2.49 Å", "S2": "2 Mn at 2.35 and 2.53 Å and 2 Ti at 2.46 Å"}, "shortest_distances_of_other_pairs_Å": {"Ti–Ti": 3.6, "Mn–Ti": 3.66}, "lowest_mixture_of_other_formulas": [{"formula": "MnTi3S6", "space_group": "R-3", "share_of_atoms": 0.714, "formation_energy_eV_per_atom": -1.509, "structure_is_by_analogy": true}, {"formula": "MnS", "space_group": "F-43m", "share_of_atoms": 0.286, "formation_energy_eV_per_atom": -1.12, "structure_is_from": "the Materials Project"}], "energy_above_that_mixture_meV_per_atom": 39}, "structure": {"cell": {"a": 7.191, "c": 18.092}, "sites": [["Mn", "3a", 0, 0, 0], ["Mn", "6c", 0, 0, 0.3754], ["Ti", "9d", 0.5, 0, 0.5], ["S", "6c", 0, 0, 0.243], ["S", "18h", 0.1568, 0.8432, 0.0886]], "relaxed_in": "r²SCAN", "before_relaxation": {"source": "a calculated one from the Alexandria database", "space_group": "R-3m", "cell": {"a": 7.129, "c": 18.159}, "sites": [["Mn", "3a", 0, 0, 0], ["Mn", "6c", 0, 0, 0.3733], ["Ti", "9d", 0.5, 0, 0.5], ["S", "6c", 0, 0, 0.2437], ["S", "18h", 0.1572, 0.8428, 0.0877]]}}, "notes_on_the_results": {"notes": ["Through its 6 S, Mn1 shares edges with 6 Ti, and corners with 6 Mn (Mn–S–Mn 120°). Through its 4 S, Mn2 shares corners with 3 Mn (Mn–S–Mn 120°) and 9 Ti. Through its 6 S, Ti shares edges with 2 Mn and 4 Ti, and corners with 6 Mn.", "The MnS in the mixture lies 45 meV per atom below its usual form, which is in space group Fm-3m (COD 9008675).", "The magnetic order is undecided, since the lowest states are too close to rank with confidence.", "It has no gap, as the valence and conduction bands overlap, by at least 0.60 eV."]}, "run_times": {"relaxation_and_ground_state": ["The learned potential PET-OMat, first guess at the structure, which DFT may not use (14 atoms): 13 s on 4 vCPUs (AMD EPYC).", "r²SCAN single point, 8 runs (14 atoms, spin-polarised): from 11 s (50 k-points) to 21 s (5×5×5 k-mesh, light settings) on 4 vCPUs (AMD EPYC), summing to 2.1 min.", "r²SCAN single point, 14 runs (spin-polarised): from 9 s to 65 s (both of those: 28 atoms, 64 k-points, light settings) on 16 vCPUs (AMD EPYC), summing to 5.5 min.", "r²SCAN relaxation, 3 runs (spin-polarised): from 12 s (14 atoms, 5×5×5 k-mesh, 5 steps) to 30 s (28 atoms, 75 k-points, 5 steps) on 16 vCPUs (AMD EPYC), summing to 65 s.", "r²SCAN single point with band energies, 3 runs (14 atoms, 400 k-points, spin-polarised): from 17 s (bands at 8 k-points) to 52 s (bands at 288 k-points) on 16 vCPUs (AMD EPYC), summing to 92 s.", "Together these used 2.3 vCPU-hours."]}}